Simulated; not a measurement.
{"formula": "La2CuMnO6", "space_group": "C2/m", "property": "magnetic ground state among collinear orders", "method": {"name": "r²SCAN+U (U = 3 eV on Cu and 1.7 eV on Mn)", "program": "dft", "known_error": "On oxides and halides with a U in our tests, it told rightly whether a magnet has a net moment or is an antiferromagnet in 158 of 184, missed measured ordered moments by 0.3 μB on average, and gave an order to 10 of 11 that really have none. Its competing phases and elements may have used one too. Put on one zero, their energies agreed within 0.13 meV per atom in nine of ten, but about one magnetic run in fifty ended in another state."}, "notes": ["The moments are spins alone, and a site's is that within a sphere whose radius is about 0.4 of its atom's shortest bond.", "A label such as O2 counts that element's sites, in the structure's order.", "In our tests on ten oxides and oxychlorides of divalent Cu, the gap in r²SCAN with a U missed measured ones by 0.4 eV on average, and was from 1.0 too narrow to 0.4 too wide.", "Where Cu is beyond divalent, the gap and the moments can be false: r²SCAN with a U gave both to LaCuO₃, whose films are paramagnetic metals (Wang et al., arXiv:2504.07369, 2025).", "With a U, an order of the d orbitals can distort a crystal far more than it really does."], "caution": "Some of these results are doubtful; see the notes after them.", "structure": {"cell": {"a": 9.734, "b": 5.372, "c": 5.44, "beta": 123.82}, "sites": [["La", "4i", 0.251, 0, 0.76], ["Cu", "2a", 0, 0, 0], ["Mn", "2d", 0, 0.5, 0.5], ["O", "4i", 0.2715, 0, 0.3453], ["O", "8j", 0.0423, 0.253, 0.7875]], "relaxed_in": "r²SCAN+U (U = 3 eV on Cu and 1.7 eV on Mn)", "starting_structure": "a calculated one from the Alexandria database"}, "values": {"magnetic_order": "antiferromagnetic", "kind_of_order_is_decided_in_this_method": true, "net_moment_μB_per_formula_unit": 0.0, "site_moments_μB": {"Cu": [0.7, -0.7], "Mn": [2.67, -2.67], "O2": [0.06, -0.06]}, "list_of_orders": [{"order": "the ground state's order (spins opposed in none of the Cu–Mn pairs at 3.82 Å, all at 4.04 Å and none of the Cu–Cu pairs at 5.37 Å)", "energy_meV_per_magnetic_atom": -4.6}, {"order": "parallel spins", "energy_meV_per_magnetic_atom": 0}, {"order": "spins opposed in half of the Cu–Mn pairs at 3.82 Å, half at 4.04 Å and none of the Cu–Cu pairs at 5.37 Å", "energy_meV_per_magnetic_atom": 12.7}, {"order": "Cu opposed to Mn (spins opposed in all of the Cu–Mn pairs at 3.82 Å, all at 4.04 Å and none of the Cu–Cu pairs at 5.37 Å)", "energy_meV_per_magnetic_atom": 42}]}, "ground_state": {"method": "r²SCAN+U", "program": "dft", "energy_above_hull_meV_per_atom": 0}, "notes_on_the_results": {"notes": ["By their coarse meshes of k-points, the list's energies can be several meV off.", "The crystal's relaxation began in space group R-3 with 10 atoms in the primitive cell, and didn't keep that symmetry.", "Spins are parallel out to 3.82 Å, and opposed in all of the Cu–Mn pairs at 4.04 Å and in none of the Cu–Cu pairs at 5.37 Å. The spins form alternating (100) layers, 4.0 Å apart. The pairs that O bridges at over 140° are Cu–O–Mn at 3.82 Å (160°), all parallel; and Cu–O–Mn at 4.04 Å (157°), all opposed.", "This is the lowest state found from ten collinear starts. The list's distances and energies, per Cu or Mn atom, are from rougher runs with fewer k-points, on the structure relaxed from parallel spins. With the two compared states relaxed and with the full k-points, this state lies 4.7 meV per Cu or Mn atom below parallel spins. The list leaves out further states, from +13.6 up.", "The electrons with a U may settle in several states, and this is the lowest that a search found in this cell. The orbitals with a U have less symmetry than the starting structure, and the atoms were free to follow. A run that starts from free atoms' orbitals, with high parallel spins, ends instead in a metal. That lies 22 meV per atom above the lowest state that a search of the orbitals finds, with both on a starting guess that a learned potential had relaxed and DFT hadn't."]}}